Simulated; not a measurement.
{"material": "amorphous Ti₆₅Nb₃₅ oxide", "family": "optical oxide films and glasses", "design": {"base": "Nb", "second": "Ti", "second_percent": 65, "third": null, "third_percent": 0, "fourth": null, "fourth_percent": 0}, "nominal_atomic_percent": {"Nb": 11.02, "O": 68.5, "Ti": 20.47}, "method": "The learned potential PET-MAD-S 1.6 cooled 6 melts of about 100 atoms (starting temperature 3300 to 3900 K) at 72 to 85 K/ps, with its pressure corrected to DFT's, to 45% of their starting temperature, and then to 300 K in a few ps. r²SCAN+rVV10 then relaxed each glass's atoms and volume at 0 K. Springs kept the hot anions from pairing. So fast a quench leaves more disorder than a real glass has, and the composition may really crystallise or unmix. VASP then calculated the cells in r²SCAN+rVV10 at one k-point, without spin. A cell counts as relaxed if no force is over 0.15 eV/Å. A learned potential proposes how the ions follow a strain or a field, and directions in which it slides are pinned. That can leave one cell's modulus a fifth too high. The moduli are Voigt's averages, an upper bound. Neighbours are counted within 1.32 times the cation's usual distance to its three nearest anions, and their means are over the cations. The mean bond length averages each kind of bond's median. The formation energy is from the elements' crystals and molecules, whose runs had their own cutoff and k-meshes, with no correction. The electrons' responses are plain r²SCAN's. The spectrum is of independent electrons on a finer mesh, with the empty bands raised by HSE06's shift. Tauc's line is fitted where α is 30,000 to 200,000 per cm, and no gap is given where it ends well below the cells' lowest transitions. The index is at 633 nm, from ε∞ in a finite field, with that spectrum's dispersion.", "check_against_measurements": {"summary": "Against measurements on dense films and bulk glasses of oxides and oxynitrides, this method's mean error, and its root-mean-square error in a change, were: density 1% low and 5% (45 cases); Young's modulus 18% low and 21% (29 cases); index 1% high and 3% (34 cases); dielectric constant κ 3% low and 37% (76 cases); Tauc gap 13% low and 23% (31 cases, and 1 with no value). Over amorphous materials of all sorts, they were 1% high and 2% for 50 bond lengths, and 1% high and 13% for 53 coordination numbers. No formation energy or thermal conductivity was compared.", "properties": {"density": {"bar": "met", "least_change_taken_as_resolved": "12%"}, "Young's modulus": {"bar": "missed, with an error in a change of 21% (23% among films), against a bar of 11% and 64% for predicting no change", "least_change_taken_as_resolved": "26%"}, "refractive index": {"bar": "missed, with an error in a change of 4.1% among films, against a bar of 3.5% and 19% for predicting no change", "least_change_taken_as_resolved": "7%"}, "dielectric constant κ": {"bar": "missed, with an error in a change of 37% (45% among films), against a bar of 15% and 90% for predicting no change", "least_change_taken_as_resolved": "57%"}, "Tauc gap": {"bar": "missed, with an error in a change of 23%, against a bar of 9% and 39% for predicting no change", "least_change_taken_as_resolved": "26%"}, "mean bond length": {"bar": "missed, with an error in a change of 2.7% among films, against a bar of 2% and 22% for predicting no change", "least_change_taken_as_resolved": "4%"}, "mean coordination number": {"bar": "missed, with an error in a change of 13% (15% among films), against a bar of 10% and 69% for predicting no change", "least_change_taken_as_resolved": "17%"}}}, "density_g_per_cm3": {"mean": 4.165, "standard_error": 0.054, "cells": 6}, "youngs_modulus_gpa": {"mean": 99.487, "standard_error": 3.314, "cells": 6}, "refractive_index": {"mean": 2.369, "standard_error": 0.008, "cells": 4}, "static_dielectric_constant": {"mean": 29.65, "standard_error": 1.346, "cells": 4}, "tauc_gap_ev": {"mean": 4.034, "standard_error": 0.07, "cells": 4}, "mean_coordination": {"mean": 5.64, "standard_error": 0.048, "cells": 6}, "mean_bond_length_angstrom": {"mean": 1.95, "standard_error": 0.007, "cells": 6}, "formation_energy_ev_per_atom": {"mean": -3.114, "standard_error": 0.008, "cells": 6}, "reuss_lower_bound_on_youngs_modulus_gpa": 85.833, "neighbours": {"Nb": {"O": {"number": 6.015, "median_distance_angstrom": 1.994}}, "O": {"Nb": {"number": 0.966, "median_distance_angstrom": 1.994}, "Ti": {"number": 1.628, "median_distance_angstrom": 1.924}}, "Ti": {"O": {"number": 5.439, "median_distance_angstrom": 1.924}}}, "spectrum": {"note": "Near and below the gap it includes the defect states that so fast a quench leaves.", "photon_energy_ev": [3.0, 3.5, 4.0, 4.5, 5.0, 5.5, 6.0, 6.5, 7.0], "epsilon_2": [0.0, 0.0, 0.019, 1.117, 4.461, 6.835, 7.121, 6.769, 6.194]}, "notes_on_the_results": {"remarks": ["HSE06's highest filled and lowest empty levels at Γ, which may be a defect's, lie 4.00, 4.29, 4.12, 4.14 eV apart in the cells. It puts the six levels on each side of the gap 1.14 eV further apart, on average, than r²SCAN does.", "Tauc's line is fitted to the cells' mean r²SCAN spectrum of independent electrons, raised by that much, where α is 30,000 to 200,000 cm⁻¹. α first reaches 10,000 cm⁻¹ at 4.20 eV and 100,000 cm⁻¹ at 4.55 eV.", "The cells' own indices are 2.384, 2.346, 2.377, 2.371, and those cells' mean density is 4.242 g/cm³."]}, "run_times": ["melt and quench on the learned potential PET-MAD-S 1.6 (with VASP's single points, to correct its pressure), 6 runs (98 to 102 atoms): 5,033 to 8,087 s each on 4 vCPUs (AMD EPYC).", "r²SCAN+rVV10 relaxation in VASP, 6 runs (98 to 102 atoms): 756 to 7,701 s each on 16 vCPUs (AMD EPYC).", "r²SCAN response to a field in VASP, 4 runs (98 to 102 atoms): 1,567 to 8,164 s each on 16 vCPUs (AMD EPYC, Intel Xeon).", "r²SCAN+rVV10 force constants in VASP, 4 runs (98 to 102 atoms): 1,047 to 1,308 s each on 16 vCPUs (AMD EPYC).", "r²SCAN+rVV10 elastic constants in VASP, 6 runs (98 to 102 atoms): 1,153 to 2,201 s each on 16 vCPUs (AMD EPYC, Intel Xeon).", "HSE06 levels in VASP, 4 runs (98 to 102 atoms): 237 to 307 s each on 16 vCPUs (AMD EPYC, Intel Xeon).", "r²SCAN optical spectrum in VASP, 4 runs (98 to 102 atoms): 541 to 1,094 s each on 16 vCPUs (AMD EPYC, Intel Xeon)."]}